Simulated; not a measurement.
{"formula": "HfSiO4", "space_group": "I4_1/amd", "property": "point defect", "of": {"defect": "F on O's site"}, "method": {"name": "r²SCAN supercell at one k-point, searched from several starting structures in PBEsol, corrected for its size, and set against HSE06's band edges, with the energies of the states that are stable or nearly so from a larger supercell of 252 atoms", "program": "VASP 6.6.1, with our DFT code for the band edges and the permittivity, and pydefect 0.10.1 for the correction", "known_error": "Twenty donors' levels were 0.15 eV from measured ones on average, but the seven deeper than 0.1 eV were 0.4 off and the worst 1.4; formation energies were 0.5 eV off for Schottky and Frenkel pairs, nearly all in halides, and a like calculation of neutral oxygen vacancies was 0.8 eV off; those tests had no larger supercell."}, "notes": ["Charges from +1 to −1 were calculated, in a supercell of 96 atoms whose images lie 11.1 Å apart. There, at one mean-value k-point, away from Γ, VASP relaxed nine defect structures with PBEsol, and then, with r²SCAN, the best at each charge that the defect held. A relaxation stops, often at its first step in the second functional, once it is predicted to gain under 4 meV more in the first or 8 meV in the second, and that gain is counted. One that runs out of steps may have up to 50 meV left. The size correction (after Kumagai and Oba) uses a static permittivity of 11.6.", "The remaining notes are on the crystal's structure and ground state.", "The gap in r²SCAN is typically 20 to 30% too narrow, by our tests."], "caution": "Some of these results are doubtful; see the notes after them.", "values": {"host_band_gap_eV": 7.24, "stable_charges": [1, -1], "transition_levels": [{"charges": "+1/-1", "above_valence_band_eV": 5.39, "below_conduction_band_eV": 1.85}], "formation_energy_with_fermi_level_at_valence_band_top_eV": {"+1": -3.3, "-1": 7.49}, "formation_energy_with_fermi_level_in_mid_gap_eV": 0.33, "growth_for_these_energies": {"favours_the_defect": "most", "chemical_potentials_from_elements_at_0_K_eV": {"F": -4.44, "O": -4.53}, "in_equilibrium_with": ["elemental Si", "solid HfF₄ from the Materials Project"]}}, "structure": {"origin_choice": 2, "cell": {"a": 6.582, "c": 5.971}, "sites": [["Hf", "4a", 0, 0.75, 0.125], ["Si", "4b", 0, 0.25, 0.375], ["O", "16h", 0, 0.0654, 0.1949]], "relaxed_in": "r²SCAN", "starting_structure": "a measured one from the Crystallography Open Database"}, "ground_state": {"method": "r²SCAN", "program": "our DFT code", "energy_above_hull_meV_per_atom": 0, "magnetic_order": "none"}, "notes_on_the_results": {"notes": ["Aligned by the mean electrostatic potential, HSE06's valence-band top lies 0.81 eV below r²SCAN's, and its conduction-band bottom 0.50 eV above r²SCAN's, whose gap is 5.94 eV with the supercell's settings. These values leave out spin–orbit coupling, which hardly changes the ground state's gap. Unless it is said below, a deep level stays put while those edges move, so its depth changes by that edge's shift.", "With r²SCAN, VASP also relaxed the states that are stable or nearly so in a larger supercell, of 252 atoms whose images lie 14.5 Å apart, and corrected them likewise. That changed their energies by 0.00 eV at +1, −0.02 eV at 0 and +0.01 eV at −1. The results include those changes, while the structures and any other state's energy are the first cell's. Counting from the valence-band top, the first cell alone gave (+1/−1) at 5.39 eV.", "The level (+1/−1) takes more than one electron at once (negative U), and there the charge 0 lies 0.61 eV higher with its electron self-trapped (and its self-interaction taken out).", "At a charge of +1, it has 1 Si at 1.68 Å and 2 Hf at 2.27 to 2.51 Å, where O had 1 Si at 1.62 Å and 2 Hf at 2.12 to 2.26 Å. At a charge of −1, it has 2 Hf at 2.06 to 2.22 Å and 2 O at 2.38 to 2.49 Å, where O had 1 Si at 1.62 Å, 2 Hf at 2.12 to 2.26 Å and 2 O at 2.43 to 2.48 Å (of which 1 Si is now 2.74 Å away), and one Si atom has moved 1.0 Å away from the defect's site.", "These further numbers aren't settled. The distortion that traps the electron costs 1.04 eV, so that its light would peak at 4.97 eV.", "With the Fermi level at the valence-band top, the formation energy is 2.71 eV at a charge of 0. By these runs that charge is never stable.", "F₂ and O₂ are taken as no richer than at 1000 K and 1 bar, and all else is at 0 K. With the Fermi level less than 3.30 eV above the valence-band top its energy is below zero, so it would form until it had pushed the Fermi level back.", "Only the nearest neighbours are listed, so longer bonds may be left out. HSE06 often makes so wide a gap too narrow, by a few tenths of an eV or, in the widest, by over 2 eV, so levels may lie further from one edge or both than is given, and one just inside the true gap may be missed. The edges' error also passes into the formation energies of charged states, and of those with a shallow or localised carrier."]}, "run_times": {"this_property": ["Our DFT code, r²SCAN single point (12 atoms, 4×4×4 k-mesh): 4 s on 4 vCPUs (AMD EPYC 9R45).", "Our DFT code, HSE06 single point with band energies (12 atoms, 45 k-points, bands at 6 k-points): 41 s on 16 vCPUs (AMD EPYC).", "Our DFT code, r²SCAN single point with band energies (12 atoms, 192 k-points, bands at 4 k-points): 10 s on 4 vCPUs (AMD EPYC).", "Our DFT code, r²SCAN DFPT Γ-point phonons, permittivity and Born charges with their ground state (12 atoms, 4×4×4 k-mesh, further k-points of its own for the field's response): 31 s on 4 vCPUs (AMD EPYC 9R45).", "pydefect, finite-size charge corrections, 16 runs: 2 to 3 s each on 4 vCPUs, summing to 42 s.", "Its runs, timed or not, include those on the perfect crystal, and any on an element, but not those behind its hull of competing phases."]}}